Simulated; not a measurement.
{"material": "amorphous MgTiO₃ on GaN", "family": "amorphous insulators on GaN and silicon carbide", "design": {"channel": "GaN", "host": "Mg", "guest": "Ti", "share": 0.5, "nitrogen": 0}, "what": "one periodic stack of amorphous MgTiO₃ and GaN(0001), with two interfaces", "formula": "Ga120Mg24Ti24H18N120O81", "method": "Quenched from the melt with the learned potential PET-MAD, and partly relaxed in r²SCAN with the channel's inner planes held. The barriers use this stack's line-up, HSE06 edges for the channel, and dielectric-dependent PBE0 edges for the vibrating glass. The channel is two mirrored halves, whose backs are capped with hydrogen and face each other across a gap.", "check_against_measurements": {"summary": "Barriers for holes were compared with 18 photoemission values from three groups, mostly of simple oxides on GaN. A change of insulator within one group's values was 0.63 eV off, against 1.03 eV for predicting no change, but among the metal oxides alone it was hardly better than predicting no change. Barriers for electrons failed the same check (1.6 eV off, no better than no change), and oxynitrides, the interface's own dipole and the other properties are unchecked.", "properties": {"barrier for holes": {"bar": "missed, with an error in a change of 0.63 eV, where 0.5 was allowed and predicting no change gives 1.03", "least_change_taken_as_resolved": "0.65 eV"}}, "failed": {"barrier for electrons": "an error in a change of 1.63 eV, against a bar of 0.50 and 1.60 for predicting no change"}}, "known_limit": "Against 12 measured cases on GaN and SiC, ten of this method's conduction edges were within about 0.8 eV, as often high as low. MgO's was about 3 eV too low, and that of an oxide of Al and Ti 1.5 eV too high. So a change in the barrier for electrons between insulators was no better than predicting none.", "caveats": ["By our own rule, a cell is partly crystallised if its cations' strongest Bragg peak is over half a perfect crystal's. Glassy ones have 0.15 to 0.4 of it, and some lie between.", "The hybrid's gaps of these glasses can miss those of real films by about 2 eV either way. Silica's is 9.9 eV against a measured 8.9 (Afanas'ev and Stesmans, 2000), and MgO's barriers on GaN are 2.3 eV for holes and 0.1 for electrons, against a measured 1.2 and 2.8 (Supardan and colleagues, 2019)."], "against_photoemission": "This very pair wasn't compared. In the check's MgO on GaN, the insulator's conduction edge over the channel's valence edge is 2.91 eV below one group's measured value, and the barrier for holes is 1.12 eV above one group's measured value. In the check's TiO₂ on GaN, the insulator's conduction edge over the channel's valence edge is 0.53 eV above one group's measured value, and the barrier for holes is 0.34 eV above one group's measured value. This design may miss by another amount.", "quench_ps": 14.1, "partly_crystallised": false, "strongest_bragg_peak_of_the_cations": 0.317, "barriers_ev": {"electrons": 1.174, "holes": 0.905}, "r2scan_gap_at_one_k_point_ev": 2.313, "largest_force_left_ev_angstrom": 0.103, "structure_from_learned_potential": {"lattice_angstrom": [[9.567, 5.524, 0.0], [-9.567, 5.524, 0.0], [0.0, 0.0, 45.923]], "sites_fractional": [["Ga", 0.0043, 0.5084, 0.612], ["Ga", 0.1694, 0.838, 0.6103], ["Ga", 0.0007, 0.0026, 0.6085], ["Ga", 0.1687, 0.3364, 0.6114], ["Ga", 0.3357, 0.6696, 0.6123], ["Ga", 0.3349, 0.1734, 0.6109], ["Ga", 0.5019, 0.5027, 0.6118], ["Ga", 0.6676, 0.8352, 0.6108], ["Ga", 0.5014, 0.0038, 0.6099], ["Ga", 0.6697, 0.3402, 0.6085], ["Ga", 0.8367, 0.6734, 0.6095], ["Ga", 0.8379, 0.17, 0.6095], ["N", 0.1716, 0.6712, 0.5968], ["N", 0.3361, 0.0067, 0.5973], ["N", 0.1671, 0.1706, 0.5965], ["N", 0.3351, 0.5026, 0.5976], ["N", 0.5012, 0.8365, 0.5974], ["N", 0.5023, 0.3378, 0.5964], ["N", 0.667, 0.6685, 0.5966], ["N", 0.8317, 0.002, 0.596], ["N", 0.6697, 0.1707, 0.5968], ["N", 0.838, 0.5058, 0.5967], ["N", 0.0038, 0.8379, 0.5958], ["N", 0.0029, 0.3398, 0.5976], ["Ga", 0.1676, 0.667, 0.5547], ["Ga", 0.3334, 0.0009, 0.5545], ["Ga", 0.167, 0.1676, 0.5542], ["Ga", 0.3337, 0.5005, 0.555], ["Ga", 0.4999, 0.8331, 0.5547], ["Ga", 0.5, 0.3342, 0.5542], ["Ga", 0.6663, 0.6665, 0.5544], ["Ga", 0.8325, 0.9997, 0.5539], ["Ga", 0.667, 0.1669, 0.5541], ["Ga", 0.8348, 0.5011, 0.5542], ["Ga", 0.0007, 0.8337, 0.5538], ["Ga", 0.001, 0.3349, 0.5547], ["N", 0.0, 0.5, 0.5405], ["N", 0.1667, 0.8333, 0.5405], ["N", 0.0, 0.0, 0.5405], ["N", 0.1667, 0.3333, 0.5405], ["N", 0.3333, 0.6667, 0.5405], ["N", 0.3333, 0.1667, 0.5405], ["N", 0.5, 0.5, 0.5405], ["N", 0.6667, 0.8333, 0.5405], ["N", 0.5, 0.0, 0.5405], ["N", 0.6667, 0.3333, 0.5405], ["N", 0.8333, 0.6667, 0.5405], ["N", 0.8333, 0.1667, 0.5405], ["Ga", 0.0, 0.5, 0.4979], ["Ga", 0.1667, 0.8333, 0.4979], ["Ga", 0.0, 0.0, 0.4979], ["Ga", 0.1667, 0.3333, 0.4979], ["Ga", 0.3333, 0.6667, 0.4979], ["Ga", 0.3333, 0.1667, 0.4979], ["Ga", 0.5, 0.5, 0.4979], ["Ga", 0.6667, 0.8333, 0.4979], ["Ga", 0.5, 0.0, 0.4979], ["Ga", 0.6667, 0.3333, 0.4979], ["Ga", 0.8333, 0.6667, 0.4979], ["Ga", 0.8333, 0.1667, 0.4979], ["N", 0.1667, 0.6667, 0.4839], ["N", 0.3333, 1.0, 0.4839], ["N", 0.1667, 0.1667, 0.4839], ["N", 0.3333, 0.5, 0.4839], ["N", 0.5, 0.8333, 0.4839], ["N", 0.5, 0.3333, 0.4839], ["N", 0.6667, 0.6667, 0.4839], ["N", 0.8333, 1.0, 0.4839], ["N", 0.6667, 0.1667, 0.4839], ["N", 0.8333, 0.5, 0.4839], ["N", 0.0, 0.8333, 0.4839], ["N", 1.0, 0.3333, 0.4839], ["Ga", 0.1667, 0.6667, 0.4413], ["Ga", 0.3333, 1.0, 0.4413], ["Ga", 0.1667, 0.1667, 0.4413], ["Ga", 0.3333, 0.5, 0.4413], ["Ga", 0.5, 0.8333, 0.4413], ["Ga", 0.5, 0.3333, 0.4413], ["Ga", 0.6667, 0.6667, 0.4413], ["Ga", 0.8333, 1.0, 0.4413], ["Ga", 0.6667, 0.1667, 0.4413], ["Ga", 0.8333, 0.5, 0.4413], ["Ga", 0.0, 0.8333, 0.4413], ["Ga", 1.0, 0.3333, 0.4413], ["N", 0.0, 0.5, 0.4274], ["N", 0.1667, 0.8333, 0.4274], ["N", 0.0, 0.0, 0.4274], ["N", 0.1667, 0.3333, 0.4274], ["N", 0.3333, 0.6667, 0.4274], ["N", 0.3333, 0.1667, 0.4274], ["N", 0.5, 0.5, 0.4274], ["N", 0.6667, 0.8333, 0.4274], ["N", 0.5, 0.0, 0.4274], ["N", 0.6667, 0.3333, 0.4274], ["N", 0.8333, 0.6667, 0.4274], ["N", 0.8333, 0.1667, 0.4274], ["Ga", 0.0, 0.5, 0.3848], ["Ga", 0.1667, 0.8333, 0.3848], ["Ga", 0.0, 0.0, 0.3848], ["Ga", 0.1667, 0.3333, 0.3848], ["Ga", 0.3333, 0.6667, 0.3848], ["Ga", 0.3333, 0.1667, 0.3848], ["Ga", 0.5, 0.5, 0.3848], ["Ga", 0.6667, 0.8333, 0.3848], ["Ga", 0.5, 0.0, 0.3848], ["Ga", 0.6667, 0.3333, 0.3848], ["Ga", 0.8333, 0.6667, 0.3848], ["Ga", 0.8333, 0.1667, 0.3848], ["N", 0.1667, 0.6667, 0.3708], ["N", 0.3333, 1.0, 0.3708], ["N", 0.1667, 0.1667, 0.3708], ["N", 0.3333, 0.5, 0.3708], ["N", 0.5, 0.8333, 0.3708], ["N", 0.5, 0.3333, 0.3708], ["N", 0.6667, 0.6667, 0.3708], ["N", 0.8333, 1.0, 0.3708], ["N", 0.6667, 0.1667, 0.3708], ["N", 0.8333, 0.5, 0.3708], ["N", 0.0, 0.8333, 0.3708], ["N", 1.0, 0.3333, 0.3708], ["H", 0.3333, 1.0, 0.3486], ["H", 0.1667, 0.1667, 0.3486], ["H", 0.3333, 0.5, 0.3486], ["H", 0.5, 0.8333, 0.3486], ["H", 0.6667, 0.6667, 0.3486], ["H", 0.6667, 0.1667, 0.3486], ["H", 0.8333, 0.5, 0.3486], ["H", 0.0, 0.8333, 0.3486], ["H", 1.0, 0.3333, 0.3486], ["Ga", 0.9957, 0.4966, 0.9983], ["Ga", 0.1623, 0.8297, 0.0033], ["Ga", 0.0015, 0.0027, 0.9976], ["Ga", 0.1709, 0.3356, 0.9995], ["Ga", 0.3318, 0.6619, 0.0002], ["Ga", 0.3326, 0.1646, 0.0012], ["Ga", 0.5023, 0.5017, 0.0008], ["Ga", 0.6681, 0.8352, 0.9991], ["Ga", 0.4972, 0.9964, 0.9985], ["Ga", 0.6694, 0.3372, 0.001], ["Ga", 0.8318, 0.6695, 0.001], ["Ga", 0.8326, 0.1675, 0.0002], ["N", 0.1645, 0.6617, 0.0134], ["N", 0.3338, 0.9979, 0.0141], ["N", 0.1682, 0.168, 0.0138], ["N", 0.335, 0.4997, 0.0149], ["N", 0.4984, 0.8325, 0.0129], ["N", 0.4992, 0.3322, 0.0136], ["N", 0.6649, 0.6691, 0.0147], ["N", 0.834, 0.0015, 0.0134], ["N", 0.6623, 0.1636, 0.0132], ["N", 0.8351, 0.5027, 0.0149], ["N", 0.0003, 0.8383, 0.0147], ["N", 0.0019, 0.3337, 0.0129], ["Ga", 0.1661, 0.6649, 0.0564], ["Ga", 0.3343, 0.0001, 0.0568], ["Ga", 0.1662, 0.1665, 0.0562], ["Ga", 0.3335, 0.4997, 0.0568], ["Ga", 0.5002, 0.8334, 0.056], ["Ga", 0.5001, 0.3335, 0.0566], ["Ga", 0.6665, 0.6673, 0.0567], ["Ga", 0.8338, 0.9999, 0.056], ["Ga", 0.6659, 0.1658, 0.0562], ["Ga", 0.8343, 0.5008, 0.0567], ["Ga", 0.9995, 0.8346, 0.0568], ["Ga", 0.0006, 0.3337, 0.056], ["N", 0.0, 0.5, 0.0705], ["N", 0.1667, 0.8333, 0.0705], ["N", 0.0, 0.0, 0.0705], ["N", 0.1667, 0.3333, 0.0705], ["N", 0.3333, 0.6667, 0.0705], ["N", 0.3333, 0.1667, 0.0705], ["N", 0.5, 0.5, 0.0705], ["N", 0.6667, 0.8333, 0.0705], ["N", 0.5, 0.0, 0.0705], ["N", 0.6667, 0.3333, 0.0705], ["N", 0.8333, 0.6667, 0.0705], ["N", 0.8333, 0.1667, 0.0705], ["Ga", 0.0, 0.5, 0.1131], ["Ga", 0.1667, 0.8333, 0.1131], ["Ga", 0.0, 0.0, 0.1131], ["Ga", 0.1667, 0.3333, 0.1131], ["Ga", 0.3333, 0.6667, 0.1131], ["Ga", 0.3333, 0.1667, 0.1131], ["Ga", 0.5, 0.5, 0.1131], ["Ga", 0.6667, 0.8333, 0.1131], ["Ga", 0.5, 0.0, 0.1131], ["Ga", 0.6667, 0.3333, 0.1131], ["Ga", 0.8333, 0.6667, 0.1131], ["Ga", 0.8333, 0.1667, 0.1131], ["N", 0.1667, 0.6667, 0.127], ["N", 0.3333, 1.0, 0.127], ["N", 0.1667, 0.1667, 0.127], ["N", 0.3333, 0.5, 0.127], ["N", 0.5, 0.8333, 0.127], ["N", 0.5, 0.3333, 0.127], ["N", 0.6667, 0.6667, 0.127], ["N", 0.8333, 1.0, 0.127], ["N", 0.6667, 0.1667, 0.127], ["N", 0.8333, 0.5, 0.127], ["N", 0.0, 0.8333, 0.127], ["N", 1.0, 0.3333, 0.127], ["Ga", 0.1667, 0.6667, 0.1697], ["Ga", 0.3333, 1.0, 0.1697], ["Ga", 0.1667, 0.1667, 0.1697], ["Ga", 0.3333, 0.5, 0.1697], ["Ga", 0.5, 0.8333, 0.1697], ["Ga", 0.5, 0.3333, 0.1697], ["Ga", 0.6667, 0.6667, 0.1697], ["Ga", 0.8333, 1.0, 0.1697], ["Ga", 0.6667, 0.1667, 0.1697], ["Ga", 0.8333, 0.5, 0.1697], ["Ga", 0.0, 0.8333, 0.1697], ["Ga", 1.0, 0.3333, 0.1697], ["N", 0.0, 0.5, 0.1836], ["N", 0.1667, 0.8333, 0.1836], ["N", 0.0, 0.0, 0.1836], ["N", 0.1667, 0.3333, 0.1836], ["N", 0.3333, 0.6667, 0.1836], ["N", 0.3333, 0.1667, 0.1836], ["N", 0.5, 0.5, 0.1836], ["N", 0.6667, 0.8333, 0.1836], ["N", 0.5, 0.0, 0.1836], ["N", 0.6667, 0.3333, 0.1836], ["N", 0.8333, 0.6667, 0.1836], ["N", 0.8333, 0.1667, 0.1836], ["Ga", 0.0, 0.5, 0.2262], ["Ga", 0.1667, 0.8333, 0.2262], ["Ga", 0.0, 0.0, 0.2262], ["Ga", 0.1667, 0.3333, 0.2262], ["Ga", 0.3333, 0.6667, 0.2262], ["Ga", 0.3333, 0.1667, 0.2262], ["Ga", 0.5, 0.5, 0.2262], ["Ga", 0.6667, 0.8333, 0.2262], ["Ga", 0.5, 0.0, 0.2262], ["Ga", 0.6667, 0.3333, 0.2262], ["Ga", 0.8333, 0.6667, 0.2262], ["Ga", 0.8333, 0.1667, 0.2262], ["N", 0.1667, 0.6667, 0.2402], ["N", 0.3333, 1.0, 0.2402], ["N", 0.1667, 0.1667, 0.2402], ["N", 0.3333, 0.5, 0.2402], ["N", 0.5, 0.8333, 0.2402], ["N", 0.5, 0.3333, 0.2402], ["N", 0.6667, 0.6667, 0.2402], ["N", 0.8333, 1.0, 0.2402], ["N", 0.6667, 0.1667, 0.2402], ["N", 0.8333, 0.5, 0.2402], ["N", 0.0, 0.8333, 0.2402], ["N", 1.0, 0.3333, 0.2402], ["H", 0.3333, 1.0, 0.2624], ["H", 0.1667, 0.1667, 0.2624], ["H", 0.3333, 0.5, 0.2624], ["H", 0.5, 0.8333, 0.2624], ["H", 0.6667, 0.6667, 0.2624], ["H", 0.6667, 0.1667, 0.2624], ["H", 0.8333, 0.5, 0.2624], ["H", 0.0, 0.8333, 0.2624], ["H", 1.0, 0.3333, 0.2624], ["O", 0.563, 0.8998, 0.872], ["O", 0.8352, 0.9136, 0.8033], ["O", 0.8874, 0.7088, 0.8036], ["Ti", 0.9501, 0.359, 0.7859], ["Ti", 0.3684, 0.508, 0.9394], ["Mg", 0.6902, 0.6914, 0.9386], ["Mg", 0.8389, 0.0167, 0.9412], ["O", 0.0108, 0.0429, 0.9588], ["O", 0.38, 0.002, 0.7085], ["O", 0.165, 0.7226, 0.6988], ["Ti", 0.48, 0.8156, 0.7404], ["Mg", 0.9582, 0.1977, 0.8781], ["O", 0.8778, 0.4052, 0.7565], ["Mg", 0.5207, 0.5226, 0.7362], ["O", 0.5063, 0.5024, 0.6522], ["O", 0.6776, 0.3381, 0.6493], ["O", 0.9053, 0.451, 0.8134], ["Ti", 0.6757, 0.182, 0.6635], ["Mg", 0.0239, 0.9314, 0.7766], ["O", 0.1704, 0.9812, 0.7446], ["O", 0.5304, 0.9097, 0.8102], ["O", 0.1403, 0.4297, 0.7879], ["O", 0.0798, 0.5303, 0.861], ["O", 0.8009, 0.0572, 0.9027], ["O", 0.3142, 0.803, 0.7542], ["Ti", 0.474, 0.2857, 0.7865], ["O", 0.2098, 0.9577, 0.9084], ["O", 0.1097, 0.9611, 0.8157], ["O", 0.5171, 0.5114, 0.9601], ["O", 0.7122, 0.5591, 0.7479], ["O", 0.3323, 0.2124, 0.6496], ["O", 0.9195, 0.007, 0.8535], ["Mg", 0.0439, 0.0101, 0.7184], ["O", 0.6702, 0.6749, 0.6962], ["Mg", 0.4923, 0.8102, 0.9392], ["Mg", 0.1769, 0.5148, 0.6745], ["O", 0.3846, 0.3305, 0.9172], ["O", 0.9994, 0.652, 0.9034], ["Ti", 0.4358, 0.8436, 0.8415], ["Ti", 0.8555, 0.6935, 0.7284], ["O", 0.2479, 0.478, 0.9016], ["O", 0.161, 0.1978, 0.697], ["Mg", 0.1821, 0.1866, 0.9401], ["Ti", 0.1143, 0.5339, 0.9001], ["O", 0.8779, 0.8627, 0.7446], ["Mg", 0.8708, 0.3968, 0.7147], ["O", 0.6867, 0.3494, 0.9615], ["O", 0.8378, 0.6919, 0.9624], ["O", 0.2179, 0.3582, 0.96], ["Mg", 0.0324, 0.9834, 0.8873], ["Ti", 0.0074, 0.2015, 0.6788], ["Mg", 0.7415, 0.8877, 0.8778], ["O", 0.0487, 0.1332, 0.7827], ["O", 0.1727, 0.8359, 0.6501], ["O", 0.7015, 0.5488, 0.9119], ["O", 0.1607, 0.3398, 0.6521], ["Ti", 0.3012, 0.2963, 0.8819], ["O", 0.6199, 0.4264, 0.8044], ["O", 0.4545, 0.9599, 0.9562], ["O", 0.5174, 0.0234, 0.6509], ["Ti", 0.3359, 0.3233, 0.6778], ["Ti", 0.879, 0.4164, 0.8535], ["O", 0.8588, 0.5569, 0.6976], ["O", 0.3991, 0.3598, 0.7603], ["Mg", 0.2247, 0.3083, 0.7813], ["O", 0.8486, 0.6858, 0.6495], ["O", 0.828, 0.1729, 0.7962], ["O", 0.0611, 0.2737, 0.8382], ["Ti", 0.9448, 0.1129, 0.8148], ["O", 0.5363, 0.698, 0.7526], ["Mg", 0.6146, 0.5063, 0.8427], ["Ti", 0.9022, 0.826, 0.8304], ["Ti", 0.2884, 0.0735, 0.8278], ["Mg", 0.9789, 0.6646, 0.9457], ["O", 0.796, 0.2337, 0.8572], ["O", 0.2951, 0.897, 0.8505], ["O", 0.8847, 0.0232, 0.696], ["O", 0.3676, 0.507, 0.6962], ["O", 0.9683, 0.9997, 0.6476], ["O", 0.0271, 0.5459, 0.6519], ["Ti", 0.0211, 0.6947, 0.6721], ["Ti", 0.5105, 0.6686, 0.6784], ["O", 0.9494, 0.3703, 0.906], ["Ti", 0.1914, 0.8323, 0.7346], ["O", 0.3559, 0.6538, 0.8416], ["O", 0.4779, 0.3239, 0.7014], ["O", 0.3165, 0.1285, 0.96], ["O", 0.6691, 0.8149, 0.6511], ["Mg", 0.5984, 0.0766, 0.786], ["O", 0.4821, 0.7995, 0.6994], ["O", 0.3154, 0.2396, 0.8097], ["O", 0.428, 0.4505, 0.8607], ["O", 0.1563, 0.8232, 0.9622], ["O", 0.2591, 0.7334, 0.902], ["O", 0.3463, 0.6424, 0.9599], ["O", 0.1155, 0.1821, 0.8983], ["O", 0.9741, 0.8312, 0.694], ["Mg", 0.4237, 0.6146, 0.8777], ["O", 0.8481, 0.8264, 0.9062], ["O", 0.348, 0.6737, 0.6526], ["O", 0.008, 0.7058, 0.7472], ["O", 0.8336, 0.1785, 0.6508], ["O", 0.5447, 0.2032, 0.7566], ["O", 0.4465, 0.1114, 0.8067], ["O", 0.5116, 0.6663, 0.9157], ["Mg", 0.6663, 0.1039, 0.8866], ["O", 0.6716, 0.8504, 0.9587], ["Ti", 0.8102, 0.3124, 0.9387], ["Mg", 0.5751, 0.3656, 0.9298], ["Mg", 0.6861, 0.514, 0.6724], ["Ti", 0.5, 0.1783, 0.7187], ["O", 0.8214, 0.1769, 0.9595], ["Mg", 0.7231, 0.8621, 0.7671], ["Ti", 0.8429, 0.8666, 0.6721], ["O", 0.9721, 0.4903, 0.9578], ["O", 0.7368, 0.711, 0.855], ["Ti", 0.1726, 0.8154, 0.8823], ["O", 0.3046, 0.1516, 0.8645], ["O", 0.6778, 0.2222, 0.7019], ["O", 0.0149, 0.8171, 0.8643], ["O", 0.0056, 0.3438, 0.6968], ["Mg", 0.1846, 0.4813, 0.8305], ["Mg", 0.3528, 0.8583, 0.6754], ["O", 0.6623, 0.2427, 0.9129], ["Ti", 0.8351, 0.6645, 0.8882], ["Mg", 0.8089, 0.5278, 0.7832], ["O", 0.7759, 0.4958, 0.8612], ["O", 0.6275, 0.9708, 0.7531], ["Ti", 0.2972, 0.9693, 0.9443]]}, "structure_after_r2scan": {"lattice_angstrom": [[9.567, 5.524, 0.0], [-9.567, 5.524, 0.0], [0.0, 0.0, 45.923]], "sites_fractional": [["Ga", 0.0039, 0.5063, 0.612], ["Ga", 0.1681, 0.8356, 0.6106], ["Ga", 0.0003, 0.0008, 0.6084], ["Ga", 0.167, 0.3335, 0.6114], ["Ga", 0.3344, 0.6675, 0.6125], ["Ga", 0.3337, 0.1712, 0.6112], ["Ga", 0.5005, 0.5001, 0.6119], ["Ga", 0.6667, 0.8323, 0.6115], ["Ga", 0.5, 0.0012, 0.6101], ["Ga", 0.6686, 0.3381, 0.6089], ["Ga", 0.8355, 0.6709, 0.61], ["Ga", 0.8369, 0.1682, 0.6097], ["N", 0.1707, 0.6695, 0.5968], ["N", 0.335, 0.0045, 0.5975], ["N", 0.1664, 0.1686, 0.5965], ["N", 0.3339, 0.5004, 0.5978], ["N", 0.5011, 0.8345, 0.5977], ["N", 0.5012, 0.3356, 0.5966], ["N", 0.6662, 0.6665, 0.5968], ["N", 0.8306, 0.9998, 0.5964], ["N", 0.6687, 0.1687, 0.597], ["N", 0.8372, 0.5038, 0.5969], ["N", 0.0025, 0.8356, 0.596], ["N", 0.0018, 0.3377, 0.5976], ["Ga", 0.1675, 0.6669, 0.5547], ["Ga", 0.3333, 0.0008, 0.5547], ["Ga", 0.167, 0.1675, 0.5543], ["Ga", 0.3336, 0.5003, 0.5551], ["Ga", 0.5, 0.8329, 0.5549], ["Ga", 0.4998, 0.334, 0.5544], ["Ga", 0.6663, 0.6663, 0.5546], ["Ga", 0.8322, 0.9995, 0.5541], ["Ga", 0.6669, 0.1667, 0.5543], ["Ga", 0.8347, 0.501, 0.5544], ["Ga", 0.0005, 0.8334, 0.554], ["Ga", 0.0008, 0.3347, 0.5548], ["N", 0.0, 0.5, 0.5405], ["N", 0.1667, 0.8333, 0.5405], ["N", 0.0, 0.0, 0.5405], ["N", 0.1667, 0.3333, 0.5405], ["N", 0.3333, 0.6667, 0.5405], ["N", 0.3333, 0.1667, 0.5405], ["N", 0.5, 0.5, 0.5405], ["N", 0.6667, 0.8333, 0.5405], ["N", 0.5, 0.0, 0.5405], ["N", 0.6667, 0.3333, 0.5405], ["N", 0.8333, 0.6667, 0.5405], ["N", 0.8333, 0.1667, 0.5405], ["Ga", 0.0, 0.5, 0.4979], ["Ga", 0.1667, 0.8333, 0.4979], ["Ga", 0.0, 0.0, 0.4979], ["Ga", 0.1667, 0.3333, 0.4979], ["Ga", 0.3333, 0.6667, 0.4979], ["Ga", 0.3333, 0.1667, 0.4979], ["Ga", 0.5, 0.5, 0.4979], ["Ga", 0.6667, 0.8333, 0.4979], ["Ga", 0.5, 0.0, 0.4979], ["Ga", 0.6667, 0.3333, 0.4979], ["Ga", 0.8333, 0.6667, 0.4979], ["Ga", 0.8333, 0.1667, 0.4979], ["N", 0.1667, 0.6667, 0.4839], ["N", 0.3333, 1.0, 0.4839], ["N", 0.1667, 0.1667, 0.4839], ["N", 0.3333, 0.5, 0.4839], ["N", 0.5, 0.8333, 0.4839], ["N", 0.5, 0.3333, 0.4839], ["N", 0.6667, 0.6667, 0.4839], ["N", 0.8333, 1.0, 0.4839], ["N", 0.6667, 0.1667, 0.4839], ["N", 0.8333, 0.5, 0.4839], ["N", 0.0, 0.8333, 0.4839], ["N", 1.0, 0.3333, 0.4839], ["Ga", 0.1667, 0.6667, 0.4413], ["Ga", 0.3333, 1.0, 0.4413], ["Ga", 0.1667, 0.1667, 0.4413], ["Ga", 0.3333, 0.5, 0.4413], ["Ga", 0.5, 0.8333, 0.4413], ["Ga", 0.5, 0.3333, 0.4413], ["Ga", 0.6667, 0.6667, 0.4413], ["Ga", 0.8333, 1.0, 0.4413], ["Ga", 0.6667, 0.1667, 0.4413], ["Ga", 0.8333, 0.5, 0.4413], ["Ga", 0.0, 0.8333, 0.4413], ["Ga", 1.0, 0.3333, 0.4413], ["N", 0.0, 0.5, 0.4274], ["N", 0.1667, 0.8333, 0.4274], ["N", 0.0, 0.0, 0.4274], ["N", 0.1667, 0.3333, 0.4274], ["N", 0.3333, 0.6667, 0.4274], ["N", 0.3333, 0.1667, 0.4274], ["N", 0.5, 0.5, 0.4274], ["N", 0.6667, 0.8333, 0.4274], ["N", 0.5, 0.0, 0.4274], ["N", 0.6667, 0.3333, 0.4274], ["N", 0.8333, 0.6667, 0.4274], ["N", 0.8333, 0.1667, 0.4274], ["Ga", 0.0, 0.5, 0.3848], ["Ga", 0.1667, 0.8333, 0.3848], ["Ga", 0.0, 0.0, 0.3848], ["Ga", 0.1667, 0.3333, 0.3848], ["Ga", 0.3333, 0.6667, 0.3848], ["Ga", 0.3333, 0.1667, 0.3848], ["Ga", 0.5, 0.5, 0.3848], ["Ga", 0.6667, 0.8333, 0.3848], ["Ga", 0.5, 0.0, 0.3848], ["Ga", 0.6667, 0.3333, 0.3848], ["Ga", 0.8333, 0.6667, 0.3848], ["Ga", 0.8333, 0.1667, 0.3848], ["N", 0.1667, 0.6667, 0.3708], ["N", 0.3333, 1.0, 0.3708], ["N", 0.1667, 0.1667, 0.3708], ["N", 0.3333, 0.5, 0.3708], ["N", 0.5, 0.8333, 0.3708], ["N", 0.5, 0.3333, 0.3708], ["N", 0.6667, 0.6667, 0.3708], ["N", 0.8333, 1.0, 0.3708], ["N", 0.6667, 0.1667, 0.3708], ["N", 0.8333, 0.5, 0.3708], ["N", 0.0, 0.8333, 0.3708], ["N", 1.0, 0.3333, 0.3708], ["H", 0.3333, 1.0, 0.3486], ["H", 0.1667, 0.1667, 0.3486], ["H", 0.3333, 0.5, 0.3486], ["H", 0.5, 0.8333, 0.3486], ["H", 0.6667, 0.6667, 0.3486], ["H", 0.6667, 0.1667, 0.3486], ["H", 0.8333, 0.5, 0.3486], ["H", 0.0, 0.8333, 0.3486], ["H", 1.0, 0.3333, 0.3486], ["Ga", 0.994, 0.4934, 0.9986], ["Ga", 0.1612, 0.827, 0.0034], ["Ga", 0.0008, 0.0008, 0.9981], ["Ga", 0.1705, 0.3331, 0.9996], ["Ga", 0.3315, 0.6594, 0.0001], ["Ga", 0.3314, 0.1614, 0.0013], ["Ga", 0.5012, 0.4989, 0.0007], ["Ga", 0.6671, 0.8322, 0.9992], ["Ga", 0.4966, 0.9937, 0.9985], ["Ga", 0.6684, 0.3345, 0.0009], ["Ga", 0.8311, 0.6671, 0.0012], ["Ga", 0.8315, 0.1645, 0.0005], ["N", 0.164, 0.6591, 0.0135], ["N", 0.3331, 0.9951, 0.0142], ["N", 0.1678, 0.1659, 0.014], ["N", 0.3346, 0.4975, 0.0149], ["N", 0.4979, 0.8301, 0.013], ["N", 0.4982, 0.3296, 0.0136], ["N", 0.6641, 0.6665, 0.0147], ["N", 0.8329, 0.9988, 0.0136], ["N", 0.6617, 0.1614, 0.0134], ["N", 0.8337, 0.5, 0.015], ["N", 0.9999, 0.8362, 0.0148], ["N", 0.0011, 0.331, 0.0131], ["Ga", 0.1661, 0.6645, 0.0564], ["Ga", 0.3342, 0.9998, 0.0568], ["Ga", 0.1662, 0.1665, 0.0563], ["Ga", 0.3335, 0.4995, 0.0568], ["Ga", 0.5001, 0.8332, 0.0559], ["Ga", 0.4999, 0.3332, 0.0564], ["Ga", 0.6663, 0.6671, 0.0566], ["Ga", 0.8335, 0.9996, 0.056], ["Ga", 0.6656, 0.1655, 0.0562], ["Ga", 0.8339, 0.5005, 0.0567], ["Ga", 0.9994, 0.8344, 0.0568], ["Ga", 0.0006, 0.3334, 0.056], ["N", 0.0, 0.5, 0.0705], ["N", 0.1667, 0.8333, 0.0705], ["N", 0.0, 0.0, 0.0705], ["N", 0.1667, 0.3333, 0.0705], ["N", 0.3333, 0.6667, 0.0705], ["N", 0.3333, 0.1667, 0.0705], ["N", 0.5, 0.5, 0.0705], ["N", 0.6667, 0.8333, 0.0705], ["N", 0.5, 0.0, 0.0705], ["N", 0.6667, 0.3333, 0.0705], ["N", 0.8333, 0.6667, 0.0705], ["N", 0.8333, 0.1667, 0.0705], ["Ga", 0.0, 0.5, 0.1131], ["Ga", 0.1667, 0.8333, 0.1131], ["Ga", 0.0, 0.0, 0.1131], ["Ga", 0.1667, 0.3333, 0.1131], ["Ga", 0.3333, 0.6667, 0.1131], ["Ga", 0.3333, 0.1667, 0.1131], ["Ga", 0.5, 0.5, 0.1131], ["Ga", 0.6667, 0.8333, 0.1131], ["Ga", 0.5, 0.0, 0.1131], ["Ga", 0.6667, 0.3333, 0.1131], ["Ga", 0.8333, 0.6667, 0.1131], ["Ga", 0.8333, 0.1667, 0.1131], ["N", 0.1667, 0.6667, 0.127], ["N", 0.3333, 1.0, 0.127], ["N", 0.1667, 0.1667, 0.127], ["N", 0.3333, 0.5, 0.127], ["N", 0.5, 0.8333, 0.127], ["N", 0.5, 0.3333, 0.127], ["N", 0.6667, 0.6667, 0.127], ["N", 0.8333, 1.0, 0.127], ["N", 0.6667, 0.1667, 0.127], ["N", 0.8333, 0.5, 0.127], ["N", 0.0, 0.8333, 0.127], ["N", 1.0, 0.3333, 0.127], ["Ga", 0.1667, 0.6667, 0.1697], ["Ga", 0.3333, 1.0, 0.1697], ["Ga", 0.1667, 0.1667, 0.1697], ["Ga", 0.3333, 0.5, 0.1697], ["Ga", 0.5, 0.8333, 0.1697], ["Ga", 0.5, 0.3333, 0.1697], ["Ga", 0.6667, 0.6667, 0.1697], ["Ga", 0.8333, 1.0, 0.1697], ["Ga", 0.6667, 0.1667, 0.1697], ["Ga", 0.8333, 0.5, 0.1697], ["Ga", 0.0, 0.8333, 0.1697], ["Ga", 1.0, 0.3333, 0.1697], ["N", 0.0, 0.5, 0.1836], ["N", 0.1667, 0.8333, 0.1836], ["N", 0.0, 0.0, 0.1836], ["N", 0.1667, 0.3333, 0.1836], ["N", 0.3333, 0.6667, 0.1836], ["N", 0.3333, 0.1667, 0.1836], ["N", 0.5, 0.5, 0.1836], ["N", 0.6667, 0.8333, 0.1836], ["N", 0.5, 0.0, 0.1836], ["N", 0.6667, 0.3333, 0.1836], ["N", 0.8333, 0.6667, 0.1836], ["N", 0.8333, 0.1667, 0.1836], ["Ga", 0.0, 0.5, 0.2262], ["Ga", 0.1667, 0.8333, 0.2262], ["Ga", 0.0, 0.0, 0.2262], ["Ga", 0.1667, 0.3333, 0.2262], ["Ga", 0.3333, 0.6667, 0.2262], ["Ga", 0.3333, 0.1667, 0.2262], ["Ga", 0.5, 0.5, 0.2262], ["Ga", 0.6667, 0.8333, 0.2262], ["Ga", 0.5, 0.0, 0.2262], ["Ga", 0.6667, 0.3333, 0.2262], ["Ga", 0.8333, 0.6667, 0.2262], ["Ga", 0.8333, 0.1667, 0.2262], ["N", 0.1667, 0.6667, 0.2402], ["N", 0.3333, 1.0, 0.2402], ["N", 0.1667, 0.1667, 0.2402], ["N", 0.3333, 0.5, 0.2402], ["N", 0.5, 0.8333, 0.2402], ["N", 0.5, 0.3333, 0.2402], ["N", 0.6667, 0.6667, 0.2402], ["N", 0.8333, 1.0, 0.2402], ["N", 0.6667, 0.1667, 0.2402], ["N", 0.8333, 0.5, 0.2402], ["N", 0.0, 0.8333, 0.2402], ["N", 1.0, 0.3333, 0.2402], ["H", 0.3333, 1.0, 0.2624], ["H", 0.1667, 0.1667, 0.2624], ["H", 0.3333, 0.5, 0.2624], ["H", 0.5, 0.8333, 0.2624], ["H", 0.6667, 0.6667, 0.2624], ["H", 0.6667, 0.1667, 0.2624], ["H", 0.8333, 0.5, 0.2624], ["H", 0.0, 0.8333, 0.2624], ["H", 1.0, 0.3333, 0.2624], ["O", 0.5589, 0.8864, 0.8721], ["O", 0.8426, 0.9013, 0.8029], ["O", 0.8758, 0.6791, 0.8063], ["Ti", 0.946, 0.3415, 0.7852], ["Ti", 0.3661, 0.5024, 0.9393], ["Mg", 0.6887, 0.6826, 0.9386], ["Mg", 0.837, 0.0094, 0.9413], ["O", 0.0089, 0.0391, 0.9594], ["O", 0.3748, 0.9919, 0.7081], ["O", 0.1636, 0.7163, 0.6991], ["Ti", 0.4808, 0.8065, 0.741], ["Mg", 0.9553, 0.1864, 0.8785], ["O", 0.8697, 0.3878, 0.7564], ["Mg", 0.5298, 0.5187, 0.7374], ["O", 0.5045, 0.497, 0.6523], ["O", 0.675, 0.334, 0.6496], ["O", 0.9028, 0.4336, 0.8129], ["Ti", 0.6726, 0.1772, 0.6634], ["Mg", 0.0295, 0.9361, 0.7764], ["O", 0.1728, 0.9797, 0.7444], ["O", 0.5322, 0.8957, 0.8102], ["O", 0.1367, 0.4185, 0.7878], ["O", 0.0733, 0.5153, 0.8609], ["O", 0.7968, 0.044, 0.9027], ["O", 0.3183, 0.8026, 0.7546], ["Ti", 0.4697, 0.2708, 0.7867], ["O", 0.2087, 0.9474, 0.9086], ["O", 0.108, 0.941, 0.8151], ["O", 0.5142, 0.5058, 0.9602], ["O", 0.7184, 0.5523, 0.7491], ["O", 0.3291, 0.2048, 0.65], ["O", 0.919, 0.9978, 0.8537], ["Mg", 0.042, 0.0034, 0.7181], ["O", 0.6538, 0.6532, 0.698], ["Mg", 0.4918, 0.8039, 0.9387], ["Mg", 0.1767, 0.5067, 0.6747], ["O", 0.3809, 0.3178, 0.9171], ["O", 0.9968, 0.6396, 0.9034], ["Ti", 0.4341, 0.8314, 0.8414], ["Ti", 0.8617, 0.688, 0.7296], ["O", 0.2471, 0.4692, 0.9018], ["O", 0.1575, 0.192, 0.6974], ["Mg", 0.1797, 0.1805, 0.9401], ["Ti", 0.1098, 0.5214, 0.8999], ["O", 0.8801, 0.8564, 0.745], ["Mg", 0.8659, 0.3875, 0.7146], ["O", 0.6801, 0.3383, 0.9615], ["O", 0.8363, 0.685, 0.9627], ["O", 0.2173, 0.3524, 0.9603], ["Mg", 0.0336, 0.9746, 0.8867], ["Ti", 0.0043, 0.1954, 0.6788], ["Mg", 0.7408, 0.8761, 0.8776], ["O", 0.0498, 0.1277, 0.7832], ["O", 0.1692, 0.8291, 0.6503], ["O", 0.701, 0.5392, 0.9125], ["O", 0.1543, 0.331, 0.652], ["Ti", 0.2974, 0.2846, 0.8818], ["O", 0.6163, 0.4075, 0.805], ["O", 0.4507, 0.9516, 0.9567], ["O", 0.5152, 0.0181, 0.6511], ["Ti", 0.3309, 0.316, 0.6782], ["Ti", 0.874, 0.4038, 0.8527], ["O", 0.8582, 0.5505, 0.698], ["O", 0.4026, 0.3553, 0.7613], ["Mg", 0.2259, 0.3015, 0.7814], ["O", 0.8463, 0.6821, 0.65], ["O", 0.8253, 0.1579, 0.7972], ["O", 0.0621, 0.2637, 0.8386], ["Ti", 0.9458, 0.1025, 0.8159], ["O", 0.5357, 0.6889, 0.7541], ["Mg", 0.615, 0.4976, 0.8422], ["Ti", 0.9028, 0.81, 0.8298], ["Ti", 0.2853, 0.0584, 0.8278], ["Mg", 0.9757, 0.6568, 0.9454], ["O", 0.7969, 0.2226, 0.858], ["O", 0.2947, 0.8852, 0.8511], ["O", 0.8825, 0.0153, 0.6958], ["O", 0.3529, 0.4964, 0.6945], ["O", 0.9726, 0.9978, 0.6478], ["O", 0.0244, 0.5385, 0.6521], ["Ti", 0.021, 0.6868, 0.6725], ["Ti", 0.5065, 0.6577, 0.6788], ["O", 0.9499, 0.3577, 0.9077], ["Ti", 0.1977, 0.8327, 0.7343], ["O", 0.3506, 0.6412, 0.8419], ["O", 0.4705, 0.3153, 0.7024], ["O", 0.3108, 0.1185, 0.9605], ["O", 0.6697, 0.8086, 0.6519], ["Mg", 0.5945, 0.0621, 0.7862], ["O", 0.4797, 0.789, 0.7001], ["O", 0.3095, 0.2221, 0.8094], ["O", 0.4277, 0.4382, 0.8609], ["O", 0.1524, 0.8152, 0.9625], ["O", 0.2541, 0.7211, 0.9034], ["O", 0.3462, 0.6376, 0.9601], ["O", 0.1123, 0.172, 0.8988], ["O", 0.97, 0.8234, 0.6944], ["Mg", 0.4225, 0.6024, 0.8775], ["O", 0.849, 0.8164, 0.9063], ["O", 0.3447, 0.6708, 0.6526], ["O", 0.015, 0.7033, 0.7476], ["O", 0.8307, 0.1734, 0.651], ["O", 0.5368, 0.188, 0.7564], ["O", 0.4461, 0.0982, 0.8077], ["O", 0.51, 0.6582, 0.9157], ["Mg", 0.6642, 0.0921, 0.8866], ["O", 0.6699, 0.8434, 0.9588], ["Ti", 0.8074, 0.304, 0.9391], ["Mg", 0.5725, 0.354, 0.9288], ["Mg", 0.685, 0.5104, 0.6727], ["Ti", 0.4931, 0.1689, 0.7186], ["O", 0.8175, 0.1683, 0.96], ["Mg", 0.7241, 0.8536, 0.7678], ["Ti", 0.8461, 0.8633, 0.6713], ["O", 0.965, 0.4818, 0.9586], ["O", 0.7349, 0.7009, 0.8556], ["Ti", 0.1712, 0.8039, 0.8826], ["O", 0.292, 0.1343, 0.8644], ["O", 0.6714, 0.2145, 0.7019], ["O", 0.0139, 0.8053, 0.8647], ["O", 0.0021, 0.3364, 0.6972], ["Mg", 0.1786, 0.4718, 0.83], ["Mg", 0.351, 0.8487, 0.6751], ["O", 0.6599, 0.2311, 0.9131], ["Ti", 0.8322, 0.6539, 0.8881], ["Mg", 0.8037, 0.5071, 0.7835], ["O", 0.7715, 0.4824, 0.8614], ["O", 0.629, 0.9621, 0.753], ["Ti", 0.2936, 0.9608, 0.9444]]}, "definitions": "The barrier for holes is the channel's valence edge less the insulator's, and that for electrons is the insulator's conduction edge less the channel's. By our own rule, the glass's valence edge passes over one filled level for every 20 anions, which in oxides usually puts it 0.2 to 0.7 eV under the highest, and with nitrogen can put it further. Its conduction edge passes over up to as many empty levels that are spread over fewer than ten atoms.", "run_times": ["r²SCAN and HSE06 on the channel's crystal (4 atoms): 11 s on 16 vCPUs (Intel Xeon).", "melt, quench and vibrations of the glass with PET-MAD, 6 runs (115 atoms): 2,374 to 3,459 s each on 4 vCPUs (AMD EPYC).", "r²SCAN relaxation of the glass in the DFT code, 6 runs (115 atoms): 113 to 442 s each on 16 vCPUs (AMD EPYC, Intel Xeon).", "levels of the glass in the DFT code, once with HSE06 and twice with dielectric-dependent PBE0, 6 runs (115 atoms): 313 to 863 s each on 16 vCPUs (AMD EPYC, Intel Xeon).", "melt and quench of the insulator on the channel with PET-MAD, 10 runs (297 atoms): 1,488 to 5,029 s each on 16 vCPUs (AMD EPYC, Intel Xeon).", "r²SCAN relaxation of the stack in the DFT code, 10 runs (387 atoms): 340 to 1,315 s each on 16 vCPUs (AMD EPYC, Intel Xeon)."]}